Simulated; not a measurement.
{"formula": "NiRhZn", "space_group": "P-3m1", "property": "Bader charges", "method": {"name": "r²SCAN, with Bader's analysis of the density", "program": "our DFT code", "known_error": "In our tests on over 100 crystals, our DFT code's and VASP's mean charges of an element differed by 0.01 e in the median, and by about 0.3 e at most, in perchlorates, where our DFT code's match a calculation with all the electrons."}, "notes": ["Sites are numbered by element in the order of the structure's list, and are given only where an element's atoms differ by 0.05 e or more.", "A Bader charge is not an oxidation state: in a salt it's usually smaller, and in an alloy it also counts how the atoms share the space.", "Our own script averages the atoms' charges, and gives any maximum of the density on a bond between two like atoms of a non-metal or metalloid to those atoms.", "Electrons between the atoms, as in an electride, count as an atom's unless the density has a maximum there.", "The remaining notes are on the crystal's structure and ground state.", "r²SCAN can give a metal moments that are too large, or that the real one lacks, and can choose the wrong order."], "structure": {"cell": {"a": 4.141, "c": 5.057}, "sites": [["Ni", "1a", 0, 0, 0], ["Ni", "1b", 0, 0, 0.5], ["Rh", "2d", "1/3", "2/3", 0.1643], ["Zn", "2d", "1/3", "2/3", 0.6614]], "relaxed_in": "r²SCAN", "starting_structure": "a calculated one from the Alexandria database"}, "values": {"mean_charges_e": {"Ni": 0.08, "Rh": -0.47, "Zn": 0.38}, "charges_of_unlike_sites_e": {"Ni1": 0.22, "Ni2": -0.05}, "mean_basin_volumes_Å3": {"Ni": 11.3, "Rh": 15.7, "Zn": 10.6}}, "ground_state": {"method": "r²SCAN", "program": "our DFT code", "energy_above_hull_meV_per_atom": 72, "magnetic_order": "ferromagnetic"}, "run_times": {"this_property": ["Our DFT code, r²SCAN single point with Bader charges (6 atoms, 1,152 k-points, spin-polarised): 82 s on 4 vCPUs (Intel Xeon)."]}}